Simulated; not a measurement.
{"material": "amorphous Si₀.₈Y₀.₂O₁.₃₈N₀.₃₅ on GaN", "family": "amorphous insulators on GaN and silicon carbide", "design": {"channel": "GaN", "host": "Si", "guest": "Y", "share": 0.2, "nitrogen": 0.2}, "what": "one periodic stack of amorphous Si₀.₈Y₀.₂O₁.₃₈N₀.₃₅ and GaN(0001), with two interfaces", "formula": "Ga120Y9H18N137O69Si36", "method": "Quenched from the melt with the learned potential PET-MAD, and partly relaxed in r²SCAN with the channel's inner planes held. The barriers use this stack's line-up, HSE06 edges for the channel, and dielectric-dependent PBE0 edges for the vibrating glass. The channel is two mirrored halves, whose backs are capped with hydrogen and face each other across a gap.", "check_against_measurements": {"summary": "Barriers for holes were compared with 18 photoemission values from three groups, mostly of simple oxides on GaN. A change of insulator within one group's values was 0.63 eV off, against 1.03 eV for predicting no change, but among the metal oxides alone it was hardly better than predicting no change. Barriers for electrons failed the same check (1.6 eV off, no better than no change), and oxynitrides, the interface's own dipole and the other properties are unchecked.", "properties": {"barrier for holes": {"bar": "missed, with an error in a change of 0.63 eV, where 0.5 was allowed and predicting no change gives 1.03", "least_change_taken_as_resolved": "0.65 eV"}}, "failed": {"barrier for electrons": "an error in a change of 1.63 eV, against a bar of 0.50 and 1.60 for predicting no change"}}, "known_limit": "Against 12 measured cases on GaN and SiC, ten of this method's conduction edges were within about 0.8 eV, as often high as low. MgO's was about 3 eV too low, and that of an oxide of Al and Ti 1.5 eV too high. So a change in the barrier for electrons between insulators was no better than predicting none.", "caveats": ["By our own rule, a cell is partly crystallised if its cations' strongest Bragg peak is over half a perfect crystal's. Glassy ones have 0.15 to 0.4 of it, and some lie between.", "The hybrid's gaps of these glasses can miss those of real films by about 2 eV either way. Silica's is 9.9 eV against a measured 8.9 (Afanas'ev and Stesmans, 2000), and MgO's barriers on GaN are 2.3 eV for holes and 0.1 for electrons, against a measured 1.2 and 2.8 (Supardan and colleagues, 2019)."], "against_photoemission": "This very pair wasn't compared. In the check's SiO₂ on GaN, the barrier for holes is within 0.1 eV of the median of 2 series of measurements (whose values span 1.2 eV). Nitrogen moves the valence edge, and this design may miss by another amount.", "quench_ps": 13.8, "partly_crystallised": false, "strongest_bragg_peak_of_the_cations": 0.184, "barriers_ev": {"electrons": 3.737, "holes": -0.117}, "r2scan_gap_at_one_k_point_ev": 0.493, "largest_force_left_ev_angstrom": 0.076, "structure_from_learned_potential": {"lattice_angstrom": [[9.567, 5.524, 0.0], [-9.567, 5.524, 0.0], [0.0, 0.0, 47.099]], "sites_fractional": [["Ga", 0.0032, 0.5021, 0.5888], ["Ga", 0.1724, 0.8422, 0.5931], ["Ga", 0.0002, 0.001, 0.5937], ["Ga", 0.1605, 0.3224, 0.6014], ["Ga", 0.336, 0.6737, 0.5973], ["Ga", 0.3458, 0.1796, 0.5988], ["Ga", 0.5121, 0.5092, 0.5935], ["Ga", 0.6699, 0.8376, 0.5928], ["Ga", 0.5046, 0.0039, 0.5963], ["Ga", 0.6721, 0.3344, 0.5956], ["Ga", 0.845, 0.6762, 0.5929], ["Ga", 0.8297, 0.1659, 0.5938], ["N", 0.1682, 0.6701, 0.5812], ["N", 0.3416, 0.011, 0.583], ["N", 0.1737, 0.1695, 0.5838], ["N", 0.3327, 0.4991, 0.5865], ["N", 0.5002, 0.8356, 0.5819], ["N", 0.5093, 0.3407, 0.5817], ["N", 0.6757, 0.6715, 0.58], ["N", 0.8334, 0.0047, 0.5798], ["N", 0.669, 0.1694, 0.5803], ["N", 0.8374, 0.505, 0.5821], ["N", 0.004, 0.8392, 0.5795], ["N", 0.0029, 0.3337, 0.5833], ["Ga", 0.1685, 0.6687, 0.5395], ["Ga", 0.3358, 0.0033, 0.5411], ["Ga", 0.1687, 0.1675, 0.5416], ["Ga", 0.3321, 0.4995, 0.5421], ["Ga", 0.4998, 0.8342, 0.5406], ["Ga", 0.5007, 0.3332, 0.5405], ["Ga", 0.6677, 0.6672, 0.5392], ["Ga", 0.8331, 0.0003, 0.5393], ["Ga", 0.6665, 0.1663, 0.5399], ["Ga", 0.8319, 0.5001, 0.5396], ["Ga", 0.0003, 0.8344, 0.5391], ["Ga", 0.0008, 0.3313, 0.5402], ["N", 0.0, 0.5, 0.527], ["N", 0.1667, 0.8333, 0.527], ["N", 0.0, 0.0, 0.527], ["N", 0.1667, 0.3333, 0.527], ["N", 0.3333, 0.6667, 0.527], ["N", 0.3333, 0.1667, 0.527], ["N", 0.5, 0.5, 0.527], ["N", 0.6667, 0.8333, 0.527], ["N", 0.5, 0.0, 0.527], ["N", 0.6667, 0.3333, 0.527], ["N", 0.8333, 0.6667, 0.527], ["N", 0.8333, 0.1667, 0.527], ["Ga", 0.0, 0.5, 0.4854], ["Ga", 0.1667, 0.8333, 0.4854], ["Ga", 0.0, 0.0, 0.4854], ["Ga", 0.1667, 0.3333, 0.4854], ["Ga", 0.3333, 0.6667, 0.4854], ["Ga", 0.3333, 0.1667, 0.4854], ["Ga", 0.5, 0.5, 0.4854], ["Ga", 0.6667, 0.8333, 0.4854], ["Ga", 0.5, 0.0, 0.4854], ["Ga", 0.6667, 0.3333, 0.4854], ["Ga", 0.8333, 0.6667, 0.4854], ["Ga", 0.8333, 0.1667, 0.4854], ["N", 0.1667, 0.6667, 0.4718], ["N", 0.3333, 1.0, 0.4718], ["N", 0.1667, 0.1667, 0.4718], ["N", 0.3333, 0.5, 0.4718], ["N", 0.5, 0.8333, 0.4718], ["N", 0.5, 0.3333, 0.4718], ["N", 0.6667, 0.6667, 0.4718], ["N", 0.8333, 1.0, 0.4718], ["N", 0.6667, 0.1667, 0.4718], ["N", 0.8333, 0.5, 0.4718], ["N", 0.0, 0.8333, 0.4718], ["N", 1.0, 0.3333, 0.4718], ["Ga", 0.1667, 0.6667, 0.4303], ["Ga", 0.3333, 1.0, 0.4303], ["Ga", 0.1667, 0.1667, 0.4303], ["Ga", 0.3333, 0.5, 0.4303], ["Ga", 0.5, 0.8333, 0.4303], ["Ga", 0.5, 0.3333, 0.4303], ["Ga", 0.6667, 0.6667, 0.4303], ["Ga", 0.8333, 1.0, 0.4303], ["Ga", 0.6667, 0.1667, 0.4303], ["Ga", 0.8333, 0.5, 0.4303], ["Ga", 0.0, 0.8333, 0.4303], ["Ga", 1.0, 0.3333, 0.4303], ["N", 0.0, 0.5, 0.4167], ["N", 0.1667, 0.8333, 0.4167], ["N", 0.0, 0.0, 0.4167], ["N", 0.1667, 0.3333, 0.4167], ["N", 0.3333, 0.6667, 0.4167], ["N", 0.3333, 0.1667, 0.4167], ["N", 0.5, 0.5, 0.4167], ["N", 0.6667, 0.8333, 0.4167], ["N", 0.5, 0.0, 0.4167], ["N", 0.6667, 0.3333, 0.4167], ["N", 0.8333, 0.6667, 0.4167], ["N", 0.8333, 0.1667, 0.4167], ["Ga", 0.0, 0.5, 0.3751], ["Ga", 0.1667, 0.8333, 0.3751], ["Ga", 0.0, 0.0, 0.3751], ["Ga", 0.1667, 0.3333, 0.3751], ["Ga", 0.3333, 0.6667, 0.3751], ["Ga", 0.3333, 0.1667, 0.3751], ["Ga", 0.5, 0.5, 0.3751], ["Ga", 0.6667, 0.8333, 0.3751], ["Ga", 0.5, 0.0, 0.3751], ["Ga", 0.6667, 0.3333, 0.3751], ["Ga", 0.8333, 0.6667, 0.3751], ["Ga", 0.8333, 0.1667, 0.3751], ["N", 0.1667, 0.6667, 0.3616], ["N", 0.3333, 1.0, 0.3616], ["N", 0.1667, 0.1667, 0.3616], ["N", 0.3333, 0.5, 0.3616], ["N", 0.5, 0.8333, 0.3616], ["N", 0.5, 0.3333, 0.3616], ["N", 0.6667, 0.6667, 0.3616], ["N", 0.8333, 1.0, 0.3616], ["N", 0.6667, 0.1667, 0.3616], ["N", 0.8333, 0.5, 0.3616], ["N", 0.0, 0.8333, 0.3616], ["N", 1.0, 0.3333, 0.3616], ["H", 0.3333, 1.0, 0.3399], ["H", 0.1667, 0.1667, 0.3399], ["H", 0.3333, 0.5, 0.3399], ["H", 0.5, 0.8333, 0.3399], ["H", 0.6667, 0.6667, 0.3399], ["H", 0.6667, 0.1667, 0.3399], ["H", 0.8333, 0.5, 0.3399], ["H", 0.0, 0.8333, 0.3399], ["H", 1.0, 0.3333, 0.3399], ["Ga", 0.9958, 0.4948, 0.0053], ["Ga", 0.169, 0.8367, 0.0021], ["Ga", 0.9985, 0.9985, 0.0018], ["Ga", 0.1545, 0.3358, 0.9954], ["Ga", 0.3303, 0.6709, 0.001], ["Ga", 0.3279, 0.1654, 0.9971], ["Ga", 0.4856, 0.4998, 0.9948], ["Ga", 0.6603, 0.8314, 0.0038], ["Ga", 0.5009, 0.0068, 0.002], ["Ga", 0.6719, 0.3275, 0.9986], ["Ga", 0.8304, 0.6637, 0.9997], ["Ga", 0.8303, 0.1569, 0.0001], ["N", 0.1607, 0.665, 0.0145], ["N", 0.3321, 0.0046, 0.0145], ["N", 0.163, 0.172, 0.012], ["N", 0.3257, 0.4989, 0.0129], ["N", 0.495, 0.8365, 0.0148], ["N", 0.5014, 0.3354, 0.0089], ["N", 0.6595, 0.6598, 0.0116], ["N", 0.8311, 0.9958, 0.0156], ["N", 0.6727, 0.1678, 0.0149], ["N", 0.8308, 0.5, 0.0145], ["N", 0.9979, 0.8297, 0.0136], ["N", 0.9911, 0.3265, 0.0141], ["Ga", 0.1669, 0.6671, 0.0562], ["Ga", 0.3336, 0.0018, 0.0555], ["Ga", 0.1669, 0.1686, 0.0541], ["Ga", 0.3324, 0.4989, 0.0542], ["Ga", 0.499, 0.8339, 0.056], ["Ga", 0.5, 0.334, 0.0531], ["Ga", 0.6649, 0.6641, 0.0545], ["Ga", 0.8336, 0.0004, 0.0562], ["Ga", 0.6685, 0.1676, 0.0557], ["Ga", 0.8321, 0.4998, 0.0559], ["Ga", 0.9995, 0.8326, 0.0554], ["Ga", 0.9997, 0.331, 0.0556], ["N", 0.0, 0.5, 0.0687], ["N", 0.1667, 0.8333, 0.0687], ["N", 0.0, 0.0, 0.0687], ["N", 0.1667, 0.3333, 0.0687], ["N", 0.3333, 0.6667, 0.0687], ["N", 0.3333, 0.1667, 0.0687], ["N", 0.5, 0.5, 0.0687], ["N", 0.6667, 0.8333, 0.0687], ["N", 0.5, 0.0, 0.0687], ["N", 0.6667, 0.3333, 0.0687], ["N", 0.8333, 0.6667, 0.0687], ["N", 0.8333, 0.1667, 0.0687], ["Ga", 0.0, 0.5, 0.1103], ["Ga", 0.1667, 0.8333, 0.1103], ["Ga", 0.0, 0.0, 0.1103], ["Ga", 0.1667, 0.3333, 0.1103], ["Ga", 0.3333, 0.6667, 0.1103], ["Ga", 0.3333, 0.1667, 0.1103], ["Ga", 0.5, 0.5, 0.1103], ["Ga", 0.6667, 0.8333, 0.1103], ["Ga", 0.5, 0.0, 0.1103], ["Ga", 0.6667, 0.3333, 0.1103], ["Ga", 0.8333, 0.6667, 0.1103], ["Ga", 0.8333, 0.1667, 0.1103], ["N", 0.1667, 0.6667, 0.1239], ["N", 0.3333, 1.0, 0.1239], ["N", 0.1667, 0.1667, 0.1239], ["N", 0.3333, 0.5, 0.1239], ["N", 0.5, 0.8333, 0.1239], ["N", 0.5, 0.3333, 0.1239], ["N", 0.6667, 0.6667, 0.1239], ["N", 0.8333, 1.0, 0.1239], ["N", 0.6667, 0.1667, 0.1239], ["N", 0.8333, 0.5, 0.1239], ["N", 0.0, 0.8333, 0.1239], ["N", 1.0, 0.3333, 0.1239], ["Ga", 0.1667, 0.6667, 0.1654], ["Ga", 0.3333, 1.0, 0.1654], ["Ga", 0.1667, 0.1667, 0.1654], ["Ga", 0.3333, 0.5, 0.1654], ["Ga", 0.5, 0.8333, 0.1654], ["Ga", 0.5, 0.3333, 0.1654], ["Ga", 0.6667, 0.6667, 0.1654], ["Ga", 0.8333, 1.0, 0.1654], ["Ga", 0.6667, 0.1667, 0.1654], ["Ga", 0.8333, 0.5, 0.1654], ["Ga", 0.0, 0.8333, 0.1654], ["Ga", 1.0, 0.3333, 0.1654], ["N", 0.0, 0.5, 0.179], ["N", 0.1667, 0.8333, 0.179], ["N", 0.0, 0.0, 0.179], ["N", 0.1667, 0.3333, 0.179], ["N", 0.3333, 0.6667, 0.179], ["N", 0.3333, 0.1667, 0.179], ["N", 0.5, 0.5, 0.179], ["N", 0.6667, 0.8333, 0.179], ["N", 0.5, 0.0, 0.179], ["N", 0.6667, 0.3333, 0.179], ["N", 0.8333, 0.6667, 0.179], ["N", 0.8333, 0.1667, 0.179], ["Ga", 0.0, 0.5, 0.2206], ["Ga", 0.1667, 0.8333, 0.2206], ["Ga", 0.0, 0.0, 0.2206], ["Ga", 0.1667, 0.3333, 0.2206], ["Ga", 0.3333, 0.6667, 0.2206], ["Ga", 0.3333, 0.1667, 0.2206], ["Ga", 0.5, 0.5, 0.2206], ["Ga", 0.6667, 0.8333, 0.2206], ["Ga", 0.5, 0.0, 0.2206], ["Ga", 0.6667, 0.3333, 0.2206], ["Ga", 0.8333, 0.6667, 0.2206], ["Ga", 0.8333, 0.1667, 0.2206], ["N", 0.1667, 0.6667, 0.2342], ["N", 0.3333, 1.0, 0.2342], ["N", 0.1667, 0.1667, 0.2342], ["N", 0.3333, 0.5, 0.2342], ["N", 0.5, 0.8333, 0.2342], ["N", 0.5, 0.3333, 0.2342], ["N", 0.6667, 0.6667, 0.2342], ["N", 0.8333, 1.0, 0.2342], ["N", 0.6667, 0.1667, 0.2342], ["N", 0.8333, 0.5, 0.2342], ["N", 0.0, 0.8333, 0.2342], ["N", 1.0, 0.3333, 0.2342], ["H", 0.3333, 1.0, 0.2558], ["H", 0.1667, 0.1667, 0.2558], ["H", 0.3333, 0.5, 0.2558], ["H", 0.5, 0.8333, 0.2558], ["H", 0.6667, 0.6667, 0.2558], ["H", 0.6667, 0.1667, 0.2558], ["H", 0.8333, 0.5, 0.2558], ["H", 0.0, 0.8333, 0.2558], ["H", 1.0, 0.3333, 0.2558], ["O", 0.8475, 0.7782, 0.7741], ["Si", 0.1736, 0.7206, 0.707], ["Si", 0.714, 0.7014, 0.6448], ["O", 0.3124, 0.731, 0.6321], ["Si", 0.0397, 0.7961, 0.6544], ["Si", 0.8202, 0.964, 0.9501], ["O", 0.866, 0.708, 0.6351], ["N", 0.851, 0.1687, 0.7765], ["O", 0.3305, 0.3929, 0.8107], ["Si", 0.3026, 0.1476, 0.9262], ["Y", 0.8008, 0.8835, 0.8728], ["O", 0.8864, 0.6101, 0.7441], ["O", 0.6653, 0.8603, 0.9653], ["O", 0.6622, 0.1842, 0.6809], ["O", 0.5662, 0.9457, 0.7766], ["O", 0.9131, 0.221, 0.8855], ["O", 0.4064, 0.3649, 0.7292], ["O", 0.885, 0.0415, 0.6798], ["O", 0.8395, 0.4893, 0.9135], ["Si", 0.2677, 0.7855, 0.9428], ["Si", 0.526, 0.0717, 0.9335], ["O", 0.3162, 0.1603, 0.8321], ["Si", 0.9177, 0.7341, 0.801], ["Si", 0.4709, 0.4025, 0.6528], ["O", 0.8421, 0.6373, 0.9597], ["O", 0.809, 0.585, 0.8135], ["N", 0.0972, 0.2563, 0.6405], ["O", 0.2156, 0.5652, 0.8113], ["Y", 0.7384, 0.3625, 0.8094], ["O", 0.4857, 0.3976, 0.8537], ["Y", 0.8612, 0.5835, 0.8658], ["O", 0.1673, 0.3734, 0.853], ["O", 0.8554, 0.0282, 0.8276], ["N", 0.1676, 0.0211, 0.9088], ["Si", 0.1903, 0.6214, 0.8949], ["N", 0.0728, 0.7382, 0.7893], ["Si", 0.8325, 0.1577, 0.8132], ["O", 0.0465, 0.0453, 0.8591], ["O", 0.8515, 0.123, 0.9602], ["O", 0.9635, 0.8086, 0.8845], ["Si", 0.6767, 0.1754, 0.6474], ["O", 0.3593, 0.4572, 0.6528], ["O", 0.5993, 0.5347, 0.6334], ["Y", 0.9798, 0.051, 0.757], ["Si", 0.5338, 0.5504, 0.8655], ["O", 0.723, 0.3733, 0.855], ["O", 0.5357, 0.3301, 0.8014], ["Si", 0.5243, 0.9732, 0.808], ["O", 0.6991, 0.6593, 0.862], ["O", 0.6415, 0.1225, 0.7361], ["N", 0.1241, 0.6137, 0.7351], ["O", 0.6419, 0.3461, 0.7222], ["O", 0.9827, 0.4924, 0.7825], ["O", 0.5261, 0.5578, 0.9013], ["O", 0.779, 0.3687, 0.9632], ["Si", 0.0989, 0.9418, 0.7107], ["Si", 0.011, 0.3409, 0.8618], ["O", 0.1953, 0.8539, 0.9628], ["Si", 0.2727, 0.5228, 0.9476], ["O", 0.1487, 0.2891, 0.7497], ["O", 0.8738, 0.3288, 0.7145], ["O", 0.4891, 0.8365, 0.827], ["O", 0.1941, 0.9196, 0.8537], ["Si", 0.2806, 0.4811, 0.8301], ["Si", 0.9999, 0.0163, 0.8253], ["O", 0.9349, 0.9872, 0.6296], ["N", 0.1637, 0.0985, 0.7234], ["O", 0.7398, 0.7507, 0.6775], ["Si", 0.4727, 0.4447, 0.9277], ["Y", 0.9052, 0.3025, 0.9291], ["N", 0.0325, 0.9111, 0.6763], ["O", 0.0498, 0.4785, 0.8839], ["O", 0.655, 0.7903, 0.6299], ["Si", 0.2252, 0.6677, 0.6606], ["O", 0.659, 0.5951, 0.7299], ["Si", 0.8773, 0.8932, 0.689], ["N", 0.7894, 0.8938, 0.918], ["Si", 0.3442, 0.0332, 0.8398], ["Si", 0.11, 0.9569, 0.8768], ["O", 0.2786, 0.1476, 0.96], ["Si", 0.8143, 0.7069, 0.742], ["Si", 0.5644, 0.4344, 0.7174], ["O", 0.5478, 0.4303, 0.6826], ["O", 0.5324, 0.0902, 0.9672], ["Y", 0.6775, 0.1749, 0.8689], ["N", 0.9205, 0.3086, 0.8315], ["O", 0.4449, 0.1428, 0.9197], ["O", 0.2852, 0.5644, 0.9128], ["O", 0.1896, 0.8682, 0.7178], ["N", 0.089, 0.6933, 0.6719], ["O", 0.6018, 0.4306, 0.9401], ["N", 0.1454, 0.7088, 0.9175], ["Si", 0.4202, 0.3208, 0.8228], ["O", 0.146, 0.8744, 0.6291], ["O", 0.4282, 0.8987, 0.9286], ["Si", 0.0888, 0.6038, 0.8098], ["O", 0.1526, 0.4987, 0.6598], ["O", 0.1959, 0.3349, 0.6964], ["O", 0.6748, 0.1357, 0.9176], ["O", 0.0801, 0.0857, 0.7975], ["O", 0.4616, 0.0642, 0.8627], ["O", 0.0325, 0.6097, 0.8399], ["Si", 0.4454, 0.7558, 0.8565], ["Si", 0.7078, 0.2474, 0.7132], ["N", 0.9161, 0.8562, 0.7224], ["N", 0.6651, 0.1176, 0.8207], ["Y", 0.5439, 0.7632, 0.9252], ["O", 0.7174, 0.3232, 0.6323], ["N", 0.4299, 0.5194, 0.9547], ["O", 0.7669, 0.9679, 0.7394], ["N", 0.4258, 0.5968, 0.8492], ["O", 0.574, 0.8353, 0.8791], ["O", 0.9486, 0.9477, 0.9641], ["O", 0.5426, 0.0442, 0.6337], ["O", 0.346, 0.3047, 0.9148], ["O", 0.3096, 0.7268, 0.6907], ["Si", 0.7028, 0.0467, 0.7568], ["O", 0.3809, 0.9812, 0.81], ["Si", 0.1979, 0.3824, 0.6642], ["Si", 0.2379, 0.2707, 0.7245], ["Si", 0.0279, 0.6346, 0.7597], ["O", 0.8159, 0.1498, 0.6361], ["O", 0.9384, 0.8468, 0.8253], ["Y", 0.0104, 0.8249, 0.9318], ["Y", 0.0169, 0.3744, 0.7472], ["Si", 0.9406, 0.1112, 0.6482], ["O", 0.2966, 0.7221, 0.8702], ["Si", 0.767, 0.4844, 0.9431], ["N", 0.3201, 0.6857, 0.9613], ["N", 0.1193, 0.3872, 0.9581], ["O", 0.4062, 0.2589, 0.6354]]}, "structure_after_r2scan": {"lattice_angstrom": [[9.567, 5.524, 0.0], [-9.567, 5.524, 0.0], [0.0, 0.0, 47.099]], "sites_fractional": [["Ga", 0.003, 0.4988, 0.5896], ["Ga", 0.17, 0.8365, 0.5937], ["Ga", 0.9988, 0.9956, 0.594], ["Ga", 0.1576, 0.3152, 0.6017], ["Ga", 0.3337, 0.6662, 0.5981], ["Ga", 0.3445, 0.1741, 0.5989], ["Ga", 0.5101, 0.5037, 0.5942], ["Ga", 0.669, 0.8322, 0.5939], ["Ga", 0.5032, 0.9994, 0.5965], ["Ga", 0.6716, 0.3295, 0.5963], ["Ga", 0.8437, 0.6711, 0.5938], ["Ga", 0.8285, 0.1613, 0.5944], ["N", 0.1687, 0.6665, 0.5813], ["N", 0.3392, 0.0054, 0.5832], ["N", 0.1721, 0.164, 0.5836], ["N", 0.3311, 0.4932, 0.5861], ["N", 0.4985, 0.83, 0.5826], ["N", 0.5087, 0.3362, 0.582], ["N", 0.6744, 0.6664, 0.5803], ["N", 0.8318, 0.0002, 0.5801], ["N", 0.668, 0.1647, 0.5805], ["N", 0.8364, 0.5003, 0.5822], ["N", 0.0026, 0.8342, 0.5798], ["N", 0.0013, 0.3296, 0.5835], ["Ga", 0.1685, 0.6682, 0.5399], ["Ga", 0.3353, 0.0025, 0.5414], ["Ga", 0.1686, 0.167, 0.5417], ["Ga", 0.332, 0.4987, 0.5424], ["Ga", 0.4996, 0.8334, 0.5411], ["Ga", 0.5008, 0.333, 0.5408], ["Ga", 0.6676, 0.6668, 0.5397], ["Ga", 0.8327, 0.9998, 0.5397], ["Ga", 0.6664, 0.1659, 0.5401], ["Ga", 0.8319, 0.4998, 0.54], ["Ga", 0.0, 0.8338, 0.5394], ["Ga", 0.0006, 0.3309, 0.5406], ["N", 0.0, 0.5, 0.527], ["N", 0.1667, 0.8333, 0.527], ["N", 0.0, 0.0, 0.527], ["N", 0.1667, 0.3333, 0.527], ["N", 0.3333, 0.6667, 0.527], ["N", 0.3333, 0.1667, 0.527], ["N", 0.5, 0.5, 0.527], ["N", 0.6667, 0.8333, 0.527], ["N", 0.5, 0.0, 0.527], ["N", 0.6667, 0.3333, 0.527], ["N", 0.8333, 0.6667, 0.527], ["N", 0.8333, 0.1667, 0.527], ["Ga", 0.0, 0.5, 0.4854], ["Ga", 0.1667, 0.8333, 0.4854], ["Ga", 0.0, 0.0, 0.4854], ["Ga", 0.1667, 0.3333, 0.4854], ["Ga", 0.3333, 0.6667, 0.4854], ["Ga", 0.3333, 0.1667, 0.4854], ["Ga", 0.5, 0.5, 0.4854], ["Ga", 0.6667, 0.8333, 0.4854], ["Ga", 0.5, 0.0, 0.4854], ["Ga", 0.6667, 0.3333, 0.4854], ["Ga", 0.8333, 0.6667, 0.4854], ["Ga", 0.8333, 0.1667, 0.4854], ["N", 0.1667, 0.6667, 0.4718], ["N", 0.3333, 1.0, 0.4718], ["N", 0.1667, 0.1667, 0.4718], ["N", 0.3333, 0.5, 0.4718], ["N", 0.5, 0.8333, 0.4718], ["N", 0.5, 0.3333, 0.4718], ["N", 0.6667, 0.6667, 0.4718], ["N", 0.8333, 1.0, 0.4718], ["N", 0.6667, 0.1667, 0.4718], ["N", 0.8333, 0.5, 0.4718], ["N", 0.0, 0.8333, 0.4718], ["N", 1.0, 0.3333, 0.4718], ["Ga", 0.1667, 0.6667, 0.4303], ["Ga", 0.3333, 1.0, 0.4303], ["Ga", 0.1667, 0.1667, 0.4303], ["Ga", 0.3333, 0.5, 0.4303], ["Ga", 0.5, 0.8333, 0.4303], ["Ga", 0.5, 0.3333, 0.4303], ["Ga", 0.6667, 0.6667, 0.4303], ["Ga", 0.8333, 1.0, 0.4303], ["Ga", 0.6667, 0.1667, 0.4303], ["Ga", 0.8333, 0.5, 0.4303], ["Ga", 0.0, 0.8333, 0.4303], ["Ga", 1.0, 0.3333, 0.4303], ["N", 0.0, 0.5, 0.4167], ["N", 0.1667, 0.8333, 0.4167], ["N", 0.0, 0.0, 0.4167], ["N", 0.1667, 0.3333, 0.4167], ["N", 0.3333, 0.6667, 0.4167], ["N", 0.3333, 0.1667, 0.4167], ["N", 0.5, 0.5, 0.4167], ["N", 0.6667, 0.8333, 0.4167], ["N", 0.5, 0.0, 0.4167], ["N", 0.6667, 0.3333, 0.4167], ["N", 0.8333, 0.6667, 0.4167], ["N", 0.8333, 0.1667, 0.4167], ["Ga", 0.0, 0.5, 0.3751], ["Ga", 0.1667, 0.8333, 0.3751], ["Ga", 0.0, 0.0, 0.3751], ["Ga", 0.1667, 0.3333, 0.3751], ["Ga", 0.3333, 0.6667, 0.3751], ["Ga", 0.3333, 0.1667, 0.3751], ["Ga", 0.5, 0.5, 0.3751], ["Ga", 0.6667, 0.8333, 0.3751], ["Ga", 0.5, 0.0, 0.3751], ["Ga", 0.6667, 0.3333, 0.3751], ["Ga", 0.8333, 0.6667, 0.3751], ["Ga", 0.8333, 0.1667, 0.3751], ["N", 0.1667, 0.6667, 0.3616], ["N", 0.3333, 1.0, 0.3616], ["N", 0.1667, 0.1667, 0.3616], ["N", 0.3333, 0.5, 0.3616], ["N", 0.5, 0.8333, 0.3616], ["N", 0.5, 0.3333, 0.3616], ["N", 0.6667, 0.6667, 0.3616], ["N", 0.8333, 1.0, 0.3616], ["N", 0.6667, 0.1667, 0.3616], ["N", 0.8333, 0.5, 0.3616], ["N", 0.0, 0.8333, 0.3616], ["N", 1.0, 0.3333, 0.3616], ["H", 0.3333, 1.0, 0.3399], ["H", 0.1667, 0.1667, 0.3399], ["H", 0.3333, 0.5, 0.3399], ["H", 0.5, 0.8333, 0.3399], ["H", 0.6667, 0.6667, 0.3399], ["H", 0.6667, 0.1667, 0.3399], ["H", 0.8333, 0.5, 0.3399], ["H", 0.0, 0.8333, 0.3399], ["H", 1.0, 0.3333, 0.3399], ["Ga", 0.0104, 0.4902, 0.9986], ["Ga", 0.168, 0.836, 0.0022], ["Ga", 0.9985, 0.9987, 0.0013], ["Ga", 0.1543, 0.3388, 0.9983], ["Ga", 0.3336, 0.6773, 0.0016], ["Ga", 0.3285, 0.1655, 0.997], ["Ga", 0.483, 0.4996, 0.9954], ["Ga", 0.6619, 0.8322, 0.0037], ["Ga", 0.5009, 0.008, 0.002], ["Ga", 0.6747, 0.3309, 0.9989], ["Ga", 0.8312, 0.6612, 0.0001], ["Ga", 0.8318, 0.158, 0.0005], ["N", 0.1618, 0.6657, 0.0142], ["N", 0.3316, 0.0048, 0.0146], ["N", 0.1635, 0.1724, 0.0122], ["N", 0.3266, 0.5029, 0.0138], ["N", 0.4987, 0.8398, 0.0153], ["N", 0.5017, 0.3363, 0.0093], ["N", 0.6596, 0.6596, 0.0118], ["N", 0.832, 0.996, 0.0156], ["N", 0.6724, 0.1686, 0.0146], ["N", 0.8408, 0.4999, 0.0131], ["N", 0.9975, 0.8305, 0.0136], ["N", 0.9888, 0.323, 0.0158], ["Ga", 0.1651, 0.6656, 0.0553], ["Ga", 0.3333, 0.0016, 0.0554], ["Ga", 0.1667, 0.1686, 0.0541], ["Ga", 0.3325, 0.4997, 0.0547], ["Ga", 0.4992, 0.8343, 0.0561], ["Ga", 0.5001, 0.334, 0.053], ["Ga", 0.6649, 0.664, 0.0543], ["Ga", 0.8339, 0.0008, 0.0561], ["Ga", 0.6687, 0.1678, 0.0554], ["Ga", 0.8352, 0.4997, 0.0544], ["Ga", 0.9994, 0.8327, 0.0552], ["Ga", 0.9988, 0.3322, 0.0559], ["N", 0.0, 0.5, 0.0687], ["N", 0.1667, 0.8333, 0.0687], ["N", 0.0, 0.0, 0.0687], ["N", 0.1667, 0.3333, 0.0687], ["N", 0.3333, 0.6667, 0.0687], ["N", 0.3333, 0.1667, 0.0687], ["N", 0.5, 0.5, 0.0687], ["N", 0.6667, 0.8333, 0.0687], ["N", 0.5, 0.0, 0.0687], ["N", 0.6667, 0.3333, 0.0687], ["N", 0.8333, 0.6667, 0.0687], ["N", 0.8333, 0.1667, 0.0687], ["Ga", 0.0, 0.5, 0.1103], ["Ga", 0.1667, 0.8333, 0.1103], ["Ga", 0.0, 0.0, 0.1103], ["Ga", 0.1667, 0.3333, 0.1103], ["Ga", 0.3333, 0.6667, 0.1103], ["Ga", 0.3333, 0.1667, 0.1103], ["Ga", 0.5, 0.5, 0.1103], ["Ga", 0.6667, 0.8333, 0.1103], ["Ga", 0.5, 0.0, 0.1103], ["Ga", 0.6667, 0.3333, 0.1103], ["Ga", 0.8333, 0.6667, 0.1103], ["Ga", 0.8333, 0.1667, 0.1103], ["N", 0.1667, 0.6667, 0.1239], ["N", 0.3333, 1.0, 0.1239], ["N", 0.1667, 0.1667, 0.1239], ["N", 0.3333, 0.5, 0.1239], ["N", 0.5, 0.8333, 0.1239], ["N", 0.5, 0.3333, 0.1239], ["N", 0.6667, 0.6667, 0.1239], ["N", 0.8333, 1.0, 0.1239], ["N", 0.6667, 0.1667, 0.1239], ["N", 0.8333, 0.5, 0.1239], ["N", 0.0, 0.8333, 0.1239], ["N", 1.0, 0.3333, 0.1239], ["Ga", 0.1667, 0.6667, 0.1654], ["Ga", 0.3333, 1.0, 0.1654], ["Ga", 0.1667, 0.1667, 0.1654], ["Ga", 0.3333, 0.5, 0.1654], ["Ga", 0.5, 0.8333, 0.1654], ["Ga", 0.5, 0.3333, 0.1654], ["Ga", 0.6667, 0.6667, 0.1654], ["Ga", 0.8333, 1.0, 0.1654], ["Ga", 0.6667, 0.1667, 0.1654], ["Ga", 0.8333, 0.5, 0.1654], ["Ga", 0.0, 0.8333, 0.1654], ["Ga", 1.0, 0.3333, 0.1654], ["N", 0.0, 0.5, 0.179], ["N", 0.1667, 0.8333, 0.179], ["N", 0.0, 0.0, 0.179], ["N", 0.1667, 0.3333, 0.179], ["N", 0.3333, 0.6667, 0.179], ["N", 0.3333, 0.1667, 0.179], ["N", 0.5, 0.5, 0.179], ["N", 0.6667, 0.8333, 0.179], ["N", 0.5, 0.0, 0.179], ["N", 0.6667, 0.3333, 0.179], ["N", 0.8333, 0.6667, 0.179], ["N", 0.8333, 0.1667, 0.179], ["Ga", 0.0, 0.5, 0.2206], ["Ga", 0.1667, 0.8333, 0.2206], ["Ga", 0.0, 0.0, 0.2206], ["Ga", 0.1667, 0.3333, 0.2206], ["Ga", 0.3333, 0.6667, 0.2206], ["Ga", 0.3333, 0.1667, 0.2206], ["Ga", 0.5, 0.5, 0.2206], ["Ga", 0.6667, 0.8333, 0.2206], ["Ga", 0.5, 0.0, 0.2206], ["Ga", 0.6667, 0.3333, 0.2206], ["Ga", 0.8333, 0.6667, 0.2206], ["Ga", 0.8333, 0.1667, 0.2206], ["N", 0.1667, 0.6667, 0.2342], ["N", 0.3333, 1.0, 0.2342], ["N", 0.1667, 0.1667, 0.2342], ["N", 0.3333, 0.5, 0.2342], ["N", 0.5, 0.8333, 0.2342], ["N", 0.5, 0.3333, 0.2342], ["N", 0.6667, 0.6667, 0.2342], ["N", 0.8333, 1.0, 0.2342], ["N", 0.6667, 0.1667, 0.2342], ["N", 0.8333, 0.5, 0.2342], ["N", 0.0, 0.8333, 0.2342], ["N", 1.0, 0.3333, 0.2342], ["H", 0.3333, 1.0, 0.2558], ["H", 0.1667, 0.1667, 0.2558], ["H", 0.3333, 0.5, 0.2558], ["H", 0.5, 0.8333, 0.2558], ["H", 0.6667, 0.6667, 0.2558], ["H", 0.6667, 0.1667, 0.2558], ["H", 0.8333, 0.5, 0.2558], ["H", 0.0, 0.8333, 0.2558], ["H", 1.0, 0.3333, 0.2558], ["O", 0.8343, 0.7615, 0.7751], ["Si", 0.1617, 0.6945, 0.7093], ["Si", 0.7082, 0.6856, 0.6452], ["O", 0.2995, 0.6922, 0.6344], ["Si", 0.035, 0.7735, 0.6559], ["Si", 0.8179, 0.9686, 0.95], ["O", 0.859, 0.6909, 0.6353], ["N", 0.839, 0.151, 0.7769], ["O", 0.3199, 0.3874, 0.8127], ["Si", 0.2946, 0.1495, 0.9263], ["Y", 0.7945, 0.8849, 0.873], ["O", 0.8739, 0.5912, 0.7464], ["O", 0.6634, 0.866, 0.9656], ["O", 0.665, 0.1711, 0.681], ["O", 0.5509, 0.9338, 0.7768], ["O", 0.9018, 0.2086, 0.8866], ["O", 0.4004, 0.3349, 0.7311], ["O", 0.8777, 0.0203, 0.6797], ["O", 0.8261, 0.4951, 0.9135], ["Si", 0.2629, 0.79, 0.9428], ["Si", 0.5164, 0.0748, 0.9333], ["O", 0.3101, 0.1604, 0.8347], ["Si", 0.9075, 0.7227, 0.8023], ["Si", 0.4634, 0.3867, 0.6529], ["O", 0.8331, 0.6374, 0.9601], ["O", 0.7992, 0.5765, 0.8161], ["N", 0.0882, 0.2369, 0.6399], ["O", 0.2038, 0.5561, 0.8132], ["Y", 0.7262, 0.3523, 0.8109], ["O", 0.4818, 0.3991, 0.8553], ["Y", 0.8457, 0.5766, 0.8662], ["O", 0.1604, 0.3715, 0.8558], ["O", 0.8431, 0.0158, 0.8281], ["N", 0.1613, 0.019, 0.9093], ["Si", 0.1751, 0.6106, 0.8965], ["N", 0.0602, 0.7227, 0.7911], ["Si", 0.8208, 0.1451, 0.8135], ["O", 0.0382, 0.0411, 0.8591], ["O", 0.8548, 0.1298, 0.9603], ["O", 0.9566, 0.8069, 0.8852], ["Si", 0.6747, 0.1634, 0.6477], ["O", 0.349, 0.4376, 0.6499], ["O", 0.5929, 0.5199, 0.6338], ["Y", 0.9663, 0.0303, 0.7573], ["Si", 0.5255, 0.5514, 0.8668], ["O", 0.7168, 0.361, 0.8565], ["O", 0.5274, 0.3286, 0.803], ["Si", 0.5092, 0.9663, 0.8078], ["O", 0.6906, 0.66, 0.8637], ["O", 0.6326, 0.1053, 0.7357], ["N", 0.1117, 0.5919, 0.7378], ["O", 0.642, 0.3338, 0.7208], ["O", 0.9691, 0.4767, 0.7853], ["O", 0.515, 0.5615, 0.9027], ["O", 0.7658, 0.367, 0.9621], ["Si", 0.0879, 0.9171, 0.712], ["Si", 0.9996, 0.3294, 0.863], ["O", 0.1894, 0.8567, 0.963], ["Si", 0.2641, 0.5331, 0.95], ["O", 0.1394, 0.2715, 0.7478], ["O", 0.8719, 0.3096, 0.7165], ["O", 0.4614, 0.8282, 0.8272], ["O", 0.1854, 0.9149, 0.8539], ["Si", 0.2711, 0.4762, 0.8321], ["Si", 0.9897, 0.0075, 0.8255], ["O", 0.9281, 0.9678, 0.6294], ["N", 0.1534, 0.0712, 0.7258], ["O", 0.7309, 0.73, 0.6779], ["Si", 0.4577, 0.4459, 0.9287], ["Y", 0.8916, 0.3043, 0.928], ["N", 0.0238, 0.8876, 0.6772], ["O", 0.0335, 0.4638, 0.8867], ["O", 0.6496, 0.7756, 0.6305], ["Si", 0.2132, 0.6372, 0.6633], ["O", 0.6466, 0.5743, 0.7311], ["Si", 0.8688, 0.8715, 0.6896], ["N", 0.7798, 0.8998, 0.918], ["Si", 0.3357, 0.03, 0.8402], ["Si", 0.1031, 0.9544, 0.877], ["O", 0.2722, 0.149, 0.9604], ["Si", 0.8016, 0.6872, 0.7433], ["Si", 0.5559, 0.4145, 0.7181], ["O", 0.5324, 0.415, 0.6834], ["O", 0.5213, 0.0857, 0.9671], ["Y", 0.667, 0.1584, 0.8688], ["N", 0.9115, 0.2935, 0.8325], ["O", 0.4417, 0.1535, 0.9202], ["O", 0.2675, 0.5531, 0.915], ["O", 0.1765, 0.8422, 0.719], ["N", 0.0784, 0.6666, 0.6733], ["O", 0.5885, 0.4352, 0.9416], ["N", 0.1338, 0.6999, 0.9195], ["Si", 0.4132, 0.3193, 0.8246], ["O", 0.1405, 0.8476, 0.6303], ["O", 0.4169, 0.9037, 0.9269], ["Si", 0.0754, 0.5915, 0.8122], ["O", 0.141, 0.4686, 0.6652], ["O", 0.2065, 0.2979, 0.6941], ["O", 0.6669, 0.137, 0.9181], ["O", 0.0701, 0.0767, 0.7977], ["O", 0.4508, 0.0537, 0.8632], ["O", 0.0223, 0.5973, 0.8426], ["Si", 0.4321, 0.7534, 0.8573], ["Si", 0.7069, 0.2324, 0.7136], ["N", 0.904, 0.8332, 0.7231], ["N", 0.6535, 0.1067, 0.8208], ["Y", 0.5391, 0.7726, 0.9252], ["O", 0.7191, 0.3123, 0.6325], ["N", 0.4107, 0.512, 0.9566], ["O", 0.7513, 0.9447, 0.7408], ["N", 0.4172, 0.5958, 0.8505], ["O", 0.5652, 0.84, 0.8787], ["O", 0.9443, 0.9481, 0.9637], ["O", 0.538, 0.0342, 0.634], ["O", 0.3318, 0.3058, 0.9156], ["O", 0.2981, 0.7019, 0.6931], ["Si", 0.6902, 0.029, 0.7573], ["O", 0.3721, 0.9857, 0.8096], ["Si", 0.1924, 0.3565, 0.6643], ["Si", 0.2321, 0.2432, 0.7251], ["Si", 0.0157, 0.6163, 0.7618], ["O", 0.8093, 0.1323, 0.636], ["O", 0.9303, 0.8387, 0.8259], ["Y", 0.0031, 0.819, 0.9317], ["Y", 0.007, 0.355, 0.7509], ["Si", 0.9325, 0.091, 0.6482], ["O", 0.2832, 0.7122, 0.8723], ["Si", 0.7533, 0.4857, 0.9432], ["N", 0.3291, 0.7021, 0.9616], ["N", 0.1045, 0.4206, 0.9651], ["O", 0.4055, 0.2424, 0.6358]]}, "definitions": "The barrier for holes is the channel's valence edge less the insulator's, and that for electrons is the insulator's conduction edge less the channel's. By our own rule, the glass's valence edge passes over one filled level for every 20 anions, which in oxides usually puts it 0.2 to 0.7 eV under the highest, and with nitrogen can put it further. Its conduction edge passes over up to as many empty levels that are spread over fewer than ten atoms.", "run_times": ["r²SCAN and HSE06 on the channel's crystal (4 atoms): 11 s on 16 vCPUs (Intel Xeon).", "melt, quench and vibrations of the glass with PET-MAD, 6 runs (109 atoms): 800 to 2,280 s each on 4 vCPUs (AMD EPYC, Intel Xeon).", "r²SCAN relaxation of the glass in the DFT code, 6 runs (109 atoms): 178 to 402 s each on 16 vCPUs (AMD EPYC).", "levels of the glass in the DFT code, once with HSE06 and twice with dielectric-dependent PBE0, 6 runs (109 atoms): 219 to 388 s each on 16 vCPUs (AMD EPYC, Intel Xeon).", "melt and quench of the insulator on the channel with PET-MAD, 10 runs (299 atoms): 759 to 1,941 s each on 16 vCPUs (AMD EPYC, Intel Xeon).", "r²SCAN relaxation of the stack in the DFT code, 10 runs (389 atoms): 534 to 835 s each on 16 vCPUs (AMD EPYC)."]}